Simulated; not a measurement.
{"material": "NbOsTe4", "space_group": "Pmn2_1 (31)", "method": "Plane-wave PAW DFT in our DFT code, on a perfect, fully ordered crystal, which may really be disordered, or stable only at another pressure or temperature. The main method, r²SCAN, relaxed it at 0 K within its space group, and searched its primitive cell for a lower electronic or magnetic state. Its Fermi surface is in r²SCAN, PBEsol, LAK (the meta-GGA of Lebeda, Aschebrock and Kümmel), HSE06 and r²SCAN with spin–orbit coupling, all from that structure and any moments, with no further search. Spin–orbit coupling is left out unless it's named. The interpolated bands were cut into sheets at a row of energies, for a thermal mean at 295 K, and Chambers's formula was summed over the electrons' semiclassical orbits on them, without magnetic breakdown. Except in any section on phonons, the scattering isn't calculated. Every state is assumed to have either the same mean free path λ or the same relaxation time, whose size then cancels from the weak-field Hall coefficient. In r²SCAN with spin–orbit coupling the sheets are the program's coarser ones, since the run with the usual ones failed. The Hall tensors for assumed scattering in r²SCAN with spin–orbit coupling, at 295 K, and any bands' parts of them, come instead from further runs, in which our own code summed the weak-field limit of Chambers's formula over the sheets' triangles, with no orbits. Those sheets were cut at the usual accuracy.", "definitions": "The Hall tensor R is that of E = (R B) × J, and is negative for electrons. Its mean is a third of its trace. The Hall density is 1/|eR|, from that mean, and counts the carriers only for a single round pocket. ρλ is the resistivity times an equal path, and its mean is that of the mean conductivity. The Hall mobility is the size of the mean R over the mean resistivity, so in an anisotropic metal it mixes directions. It's left out where the anisotropy is extreme, or puts it above the mobility for every choice of axes. The ballistic conductance is per area of the named plane. x lies along a, y in the plane of a and b, and z at right angles to both.", "tests": "Our tests, as shares of a Hall tensor's largest component (or of 0.5e-10 m³/C, if that is more), for assumed scattering: in the main method, finer meshes and sheets moved about 4,000 metals' tensors at 0 K by a median 0.3%, about one in 100 by over 10%, and the worst by 56%. Our own sum over the triangles stands in for the orbits where the usual sheets failed, where ρλ differs over tenfold between directions, or where the tensors at 0 and 295 K lie very far apart. In PBEsol, VASP with BoltzTraP2 repeated 131 cells of up to 8 atoms within a median 2.5% for equal paths and 5% for equal times, though a tenth were over about 20% off, and the worst 73%. The finer settings moved the mean transverse magnetoresistance at 100 T nm by a median 0.3% of itself and up to 20%, where it's over 0.001%. HSE06's k-mesh is twice as coarse as the others', and neither it nor the phonons' meshes were tested.", "lab_check": "Our Hall coefficients missed their lab check, which was fixed beforehand for equal paths. In 15 nonmagnetic compounds at room temperature, two of them silicides and none an aluminide, the main method's differed from the measured ones by a median 59%, with one sign wrong, and 5 of 14 elements' signs were wrong too. For equal times the compounds' differed by 57%, with no sign wrong. With the phonons' own scattering they differed by 39%, with no sign wrong, in the 14 that gave a value. Most of the measurements are of films or were read off figures, and three doubtful ones were left out. Other studies of three of our worst misses, which we looked for only afterwards, differ from those used by up to tenfold and lie nearer to ours, so these figures may overstate our errors up to twofold.", "doubts": ["Dispersion may matter to its structure, and was left out, so any weakly bound layers or chains may lie too far apart.", "Some of these results are doubtful; see the notes after them."], "with_the_phonons'_scattering": "Its phonons weren't calculated, so its stability is unchecked too.", "Hall_coefficient_at_295_K_for_assumed_scattering_1e-10_m3_C": {"r²SCAN": {"equal_mean_free_paths": {"field along a": 31.0, "field along b": 12.8, "field along c": 15.3, "mean": 19.7}, "equal_relaxation_times": {"field along a": 34.0, "field along b": 20.6, "field along c": 18.5, "mean": 24.4}}, "PBEsol": {"equal_mean_free_paths": {"field along a": 28.4, "field along b": 10.3, "field along c": 15.8, "mean": 18.2}, "equal_relaxation_times": {"field along a": 26.9, "field along b": 18.9, "field along c": 18.4, "mean": 21.4}}, "LAK": {"equal_mean_free_paths": {"field along a": 36.1, "field along b": 14.2, "field along c": 16.2, "mean": 22.2}, "equal_relaxation_times": {"field along a": 33.7, "field along b": 20.7, "field along c": 17.6, "mean": 24.0}}, "HSE06": {"equal_mean_free_paths": {"field along a": 46.9, "field along b": 17.8, "field along c": 16.9, "mean": 27.2}, "equal_relaxation_times": {"field along a": 42.6, "field along b": 22.5, "field along c": 15.2, "mean": 26.8}}, "r²SCAN with spin–orbit coupling": {"equal_mean_free_paths": {"field along a": 4.22, "field along b": 10.3, "field along c": 11.4, "mean": 8.67}, "equal_relaxation_times": {"field along a": 15.2, "field along b": 21.2, "field along c": 7.33, "mean": 14.6}}}, "its_mean_for_equal_paths": {"sign": "All 5 methods with a value have it positive, though they share that assumption.", "range_across_methods_1e-10_m3_C": 18.5, "as_percent_of_their_mean_size": 97.0}, "from_that_mean": {"r²SCAN": {"sign": "as of holes", "Hall_density_1e22_per_cm3": 0.317, "Hall_density_per_atom": 0.0863, "Hall_mobility_for_each_nm_of_path_cm2_V_s": 3.36}, "PBEsol": {"sign": "as of holes", "Hall_density_1e22_per_cm3": 0.344, "Hall_density_per_atom": 0.0936, "Hall_mobility_for_each_nm_of_path_cm2_V_s": 3.1}, "LAK": {"sign": "as of holes", "Hall_density_1e22_per_cm3": 0.281, "Hall_density_per_atom": 0.0767, "Hall_mobility_for_each_nm_of_path_cm2_V_s": 3.78}, "HSE06": {"sign": "as of holes", "Hall_density_1e22_per_cm3": 0.23, "Hall_density_per_atom": 0.0625, "Hall_mobility_for_each_nm_of_path_cm2_V_s": 4.69}, "r²SCAN with spin–orbit coupling": {"sign": "as of holes", "Hall_density_1e22_per_cm3": 0.72, "Hall_density_per_atom": 0.196, "Hall_mobility_for_each_nm_of_path_cm2_V_s": 1.47}}, "by_band_in_r²SCAN_for_equal_paths": {"about": "The bands near the Fermi level, upwards in energy, but for those with next to no part. Two that a screw axis sticks together on a face of the zone count as one.", "bands": [{"percent_of_the_conductivity": 0.0, "part_of_the_mean_Hall_coefficient_1e-10_m3_C": 0.016}, {"percent_of_the_conductivity": 15.2, "part_of_the_mean_Hall_coefficient_1e-10_m3_C": 20.7}, {"percent_of_the_conductivity": 48.4, "part_of_the_mean_Hall_coefficient_1e-10_m3_C": -0.635}, {"percent_of_the_conductivity": 36.4, "part_of_the_mean_Hall_coefficient_1e-10_m3_C": -0.378}]}, "magnetoresistance": {"about": "The rise of the resistivity in a field, in % and to no finer than 0.001, for equal paths. It depends only on the field times the path. A mean is over fields and currents along x, y and z. These values have no lab check.", "transverse_mean": {"r²SCAN": {"100 T nm": 2.5, "1000 T nm": 89.0}, "PBEsol": {"100 T nm": 2.5, "1000 T nm": 89.0}, "LAK": {"100 T nm": 2.5, "1000 T nm": 90.0}, "HSE06": {"100 T nm": 2.2, "1000 T nm": 81.0}, "r²SCAN with spin–orbit coupling": {"100 T nm": 3.7, "1000 T nm": 110.0}}, "longitudinal_mean": {"r²SCAN": {"100 T nm": 0.59, "1000 T nm": 11.0}, "PBEsol": {"100 T nm": 0.58, "1000 T nm": 10.0}, "LAK": {"100 T nm": 0.57, "1000 T nm": 10.0}, "HSE06": {"100 T nm": 0.52, "1000 T nm": 10.0}, "r²SCAN with spin–orbit coupling": {"100 T nm": 1.1, "1000 T nm": 14.0}}, "in_r²SCAN_at_100_T_nm": {"field along x": {"current along x": 0.15, "current along y": 2.0, "current along z": 1.2}, "field along y": {"current along x": 0.34, "current along y": 0.67, "current along z": 1.9}, "field along z": {"current along x": 1.1, "current along y": 8.6, "current along z": 0.95}}}, "Fermi_surface": {"r²SCAN": {"rho_lambda_1e-16_ohm_m2": {"along a": 28.4, "along b": 97.4, "along c": 175.0, "mean": 58.6}, "mean_speed_1e5_m_s": 2.89, "ballistic_conductance_1e15_S_m2": {"(001)": 0.058, "(100)": 0.204, "(010)": 0.089, "(110)": 0.196, "(101)": 0.197, "(011)": 0.0819, "(111)": 0.19}}, "PBEsol": {"rho_lambda_1e-16_ohm_m2": {"along a": 28.8, "along b": 99.3, "along c": 158.0, "mean": 58.7}, "mean_speed_1e5_m_s": 2.76, "ballistic_conductance_1e15_S_m2": {"(001)": 0.0611, "(100)": 0.201, "(010)": 0.0872, "(110)": 0.194, "(101)": 0.194, "(011)": 0.082, "(111)": 0.188}}, "LAK": {"rho_lambda_1e-16_ohm_m2": {"along a": 28.1, "along b": 97.6, "along c": 188.0, "mean": 58.6}, "mean_speed_1e5_m_s": 3.01, "ballistic_conductance_1e15_S_m2": {"(001)": 0.0555, "(100)": 0.206, "(010)": 0.0903, "(110)": 0.198, "(101)": 0.199, "(011)": 0.0819, "(111)": 0.192}}, "HSE06": {"rho_lambda_1e-16_ohm_m2": {"along a": 26.9, "along b": 103.0, "along c": 204.0, "mean": 58.0}, "mean_speed_1e5_m_s": 3.47, "ballistic_conductance_1e15_S_m2": {"(001)": 0.0541, "(100)": 0.212, "(010)": 0.0886, "(110)": 0.204, "(101)": 0.205, "(011)": 0.0806, "(111)": 0.198}}, "r²SCAN with spin–orbit coupling": {"rho_lambda_1e-16_ohm_m2": {"along a": 26.3, "along b": 118.0, "along c": 239.0, "mean": 59.2}, "mean_speed_1e5_m_s": 2.73, "ballistic_conductance_1e15_S_m2": {"(001)": 0.0471, "(100)": 0.214, "(010)": 0.0798, "(110)": 0.205, "(101)": 0.206, "(011)": 0.0704, "(111)": 0.199}}}, "at_0_K": {"Hall_coefficient_1e-10_m3_C": {"r²SCAN": {"equal_mean_free_paths": {"field along a": 25.6, "field along b": 13.4, "field along c": 8.77, "mean": 15.9}, "equal_relaxation_times": {"field along a": 27.6, "field along b": 20.2, "field along c": 16.6, "mean": 21.5}}, "PBEsol": {"equal_mean_free_paths": {"field along a": 34.9, "field along b": 14.0, "field along c": 23.4, "mean": 24.1}, "equal_relaxation_times": {"field along a": 21.7, "field along b": 17.5, "field along c": 17.0, "mean": 18.7}}, "LAK": {"equal_mean_free_paths": {"field along a": 27.1, "field along b": 14.1, "field along c": 7.99, "mean": 16.4}, "equal_relaxation_times": {"field along a": 26.4, "field along b": 20.7, "field along c": 15.3, "mean": 20.8}}, "HSE06": {"equal_mean_free_paths": {"field along a": 36.0, "field along b": 17.0, "field along c": 11.7, "mean": 21.6}, "equal_relaxation_times": {"field along a": 41.4, "field along b": 22.8, "field along c": 14.8, "mean": 26.3}}, "r²SCAN with spin–orbit coupling": {"equal_mean_free_paths": {"field along a": 4.26, "field along b": 7.71, "field along c": 22.4, "mean": 11.5}, "equal_relaxation_times": {"field along a": 12.4, "field along b": 21.0, "field along c": 7.06, "mean": 13.5}}}, "largest_change_of_a_component_with_finer_meshes_and_sheets_in_r²SCAN": {"equal_mean_free_paths": {"1e-10_m3_C": 0.064, "percent_of_the_largest_component": 0.2}, "equal_relaxation_times": {"1e-10_m3_C": 0.054, "percent_of_the_largest_component": 0.2}}}, "copper_calculated_likewise": {"Hall_coefficient_at_295_K_1e-10_m3_C": {"with_the_phonons'_scattering": {"r²SCAN": -0.399, "PBEsol": -0.389, "RPBE": -0.477}, "equal_mean_free_paths": {"r²SCAN": -0.357, "PBEsol": -0.358, "LAK": -0.35, "HSE06": -0.375}, "equal_relaxation_times": {"r²SCAN": -0.452, "PBEsol": -0.453, "LAK": -0.444, "HSE06": -0.472}}, "transverse_magnetoresistance_at_100_T_nm_percent": {"r²SCAN": 0.027, "PBEsol": 0.027, "LAK": 0.027, "HSE06": 0.028}}, "structure_in_r²SCAN": {"conventional_cell": {"lengths_A": [3.7875, 12.5376, 13.7688], "angles_deg": [90.0, 90.0, 90.0]}, "primitive_vectors_A": [[3.7875, 0.0, 0.0], [0.0, 12.5376, 0.0], [0.0, 0.0, 13.7688]], "fractional_sites": [["Os", 0.0, 0.0344, 0.9998], ["Os", 0.5, 0.9656, 0.4998], ["Os", 0.0, 0.2704, 0.4865], ["Os", 0.5, 0.7296, 0.9865], ["Nb", 0.0, 0.5505, 0.0031], ["Nb", 0.5, 0.4495, 0.5031], ["Nb", 0.0, 0.7848, 0.4865], ["Nb", 0.5, 0.2152, 0.9865], ["Te", 0.0, 0.0735, 0.3976], ["Te", 0.5, 0.9265, 0.8976], ["Te", 0.0, 0.1663, 0.8471], ["Te", 0.5, 0.8337, 0.3471], ["Te", 0.0, 0.3395, 0.0984], ["Te", 0.5, 0.6605, 0.5984], ["Te", 0.0, 0.3995, 0.6423], ["Te", 0.5, 0.6005, 0.1423], ["Te", 0.0, 0.574, 0.3942], ["Te", 0.5, 0.426, 0.8942], ["Te", 0.0, 0.6891, 0.8542], ["Te", 0.5, 0.3109, 0.3542], ["Te", 0.0, 0.8378, 0.0876], ["Te", 0.5, 0.1622, 0.5876], ["Te", 0.0, 0.9262, 0.6321], ["Te", 0.5, 0.0738, 0.1321]]}, "notes_on_the_results": {"doubts": ["In HSE06 the program warned of a possible lower state, with a gap or unpaired spins, though true metals can get that warning too. None was searched for.", "In r²SCAN its ρλ differs 6.2-fold between directions, so a polycrystal's Hall coefficient can lie far from this mean."]}, "run_times": ["r²SCAN relaxation of the crystal, with a search for lower electronic states, in our DFT code (24 atoms): 1,131 s on 32 vCPUs (Intel Xeon).", "r²SCAN Fermi sheets at 295 K, with their orbits in a magnetic field, in our DFT code (24 atoms): 338 s on 16 vCPUs (Intel Xeon).", "r²SCAN Fermi sheets at 0 K, with their orbits in a magnetic field, in our DFT code, 2 runs (24 atoms): 195 to 245 s each on 16 vCPUs (AMD EPYC, Intel Xeon).", "PBEsol Fermi sheets at 295 K, with their orbits in a magnetic field, in our DFT code (24 atoms): 178 s on 16 vCPUs (Intel Xeon).", "PBEsol Fermi sheets at 0 K, with their orbits in a magnetic field, in our DFT code (24 atoms): 172 s on 16 vCPUs (Intel Xeon).", "LAK Fermi sheets at 295 K, with their orbits in a magnetic field, in our DFT code (24 atoms): 197 s on 16 vCPUs (AMD EPYC).", "LAK Fermi sheets at 0 K, with their orbits in a magnetic field, in our DFT code (24 atoms): 125 s on 16 vCPUs (AMD EPYC).", "HSE06 Fermi sheets at 295 K, with their orbits in a magnetic field, in our DFT code (24 atoms): 771 s on 16 vCPUs (Intel Xeon).", "HSE06 Fermi sheets at 0 K, with their orbits in a magnetic field, in our DFT code (24 atoms): 441 s on 16 vCPUs (AMD EPYC).", "r²SCAN with spin–orbit coupling Fermi sheets at 295 K, with their orbits in a magnetic field, in our DFT code, in which at least one calculation stopped for want of memory, 2 runs: 512 to 605 s each on 16 vCPUs (Intel Xeon).", "r²SCAN with spin–orbit coupling Fermi sheets at 295 K, with their orbits in a magnetic field, in our DFT code (24 atoms): 175 s on 32 vCPUs (AMD EPYC).", "r²SCAN with spin–orbit coupling Fermi sheets at 0 K, with their orbits in a magnetic field, in our DFT code, in which at least one calculation stopped for want of memory: 535 s on 16 vCPUs (Intel Xeon).", "r²SCAN with spin–orbit coupling Fermi sheets at 0 K, with their orbits in a magnetic field, in our DFT code (24 atoms): 617 s on 32 vCPUs (AMD EPYC 9755).", "r²SCAN with spin–orbit coupling Fermi sheets at 295 K, for the sum over their triangles, in our DFT code, in which at least one calculation stopped for want of memory: 416 s on 16 vCPUs (Intel Xeon).", "r²SCAN with spin–orbit coupling Fermi sheets at 295 K, for the sum over their triangles, in our DFT code, in which at least one calculation stopped for want of memory (24 atoms): 762 s on 32 vCPUs (Intel Xeon).", "r²SCAN with spin–orbit coupling Fermi sheets at 295 K, for the sum over their triangles, in our DFT code (24 atoms): 1,414 s on 32 vCPUs (AMD EPYC)."]}